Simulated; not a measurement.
{"formula": "Ta2O5", "space_group": "Cm", "property": "point defect", "of": {"defect": "interstitial O"}, "method": {"name": "r²SCAN supercell at one k-point, searched from several starting structures in PBEsol, relaxed in VASP, given its energies by single points in our DFT code, corrected for its size, and set against HSE06's band edges", "program": "VASP 6.6.1 for the supercells' structures, with our DFT code for their energies, our DFT code for the band edges and the permittivity, and pydefect 0.10.1 for the correction", "known_error": "This sort of defect wasn't checked systematically, but donors' levels deeper than 0.1 eV were 0.4 eV from measured ones on average, and anion vacancies' 0.6 eV; formation energies were 0.5 eV off for Schottky and Frenkel pairs, nearly all in halides, and a like calculation of neutral oxygen vacancies was 0.8 eV off. All those tests but the oxygen vacancies' had VASP's energies for the supercells, and not our DFT code's. The cells weren't relaxed again in our DFT code, which would usually change the energies only slightly. A capture's relaxation and emission peak are more sensitive to that."}, "notes": ["Charges from +4 to −2 were calculated, in a supercell of 84 atoms whose images lie 10.0 Å apart. There, at one mean-value k-point, away from Γ, VASP relaxed 30 defect structures with PBEsol, and then, with r²SCAN, the best at each charge that the defect held. A relaxation stops, often at its first step in the second functional, once it is predicted to gain under 4 meV more in the first or 8 meV in the second, and that gain is counted. One that runs out of steps may have up to 50 meV left. The size correction (after Kumagai and Oba) uses a static permittivity of 22 to 33 by axis.", "The remaining notes are on the crystal's structure and ground state.", "In a wide-gap oxide of Ti, V, Nb, Ta, Mo or W, the gap in r²SCAN is typically 0 to 15% below the measured edge of absorption, by our tests."], "caution": "Some of these results are doubtful; see the notes after them.", "structure": {"cell": {"a": 12.646, "b": 6.989, "c": 7.149, "beta": 121.84}, "sites": [["Ta", "2a", 0, 0, 0], ["Ta", "2a", 0.0483, 0, 0.5536], ["Ta", "2a", 0.4796, 0, 0.4523], ["Ta", "2a", 0.5438, 0, 0.0457], ["Ta", "4b", 0.2739, 0.2641, 0.0405], ["O", "2a", 0.0739, 0, 0.3191], ["O", "2a", 0.3158, 0, 0.161], ["O", "2a", 0.5091, 0, 0.7393], ["O", "2a", 0.5946, 0, 0.3662], ["O", "2a", 0.7285, 0, 0.1449], ["O", "2a", 0.8262, 0, 0.9457], ["O", "2a", 0.9562, 0, 0.7042], ["O", "4b", 0.1249, 0.208, 0.0603], ["O", "4b", 0.165, 0.1949, 0.737], ["O", "4b", 0.4238, 0.2005, 0.9943], ["O", "4b", 0.4255, 0.269, 0.3751]], "relaxed_in": "r²SCAN", "starting_structure": "a calculated one from the Materials Project"}, "values": {"host_band_gap_eV": 4.64, "stable_charges": [3, 2, -2], "further_charges_may_be_stable": true, "transition_levels": [{"charges": "+3/+2", "above_valence_band_eV": 0.67, "below_conduction_band_eV": 3.97}, {"charges": "+2/-2", "above_valence_band_eV": 1.44, "below_conduction_band_eV": 3.2}], "formation_energy_with_fermi_level_at_valence_band_top_eV": {"+3": -1.43, "+2": -0.76, "+1": 0.79, "0": 2.65, "-2": 5.0}, "formation_energy_with_fermi_level_in_mid_gap_eV": 0.37, "growth_for_these_energies": {"favours_the_defect": "most", "chemical_potentials_from_elements_at_0_K_eV": {"O": -1.1}, "in_equilibrium_with": ["O₂ gas at 1000 K and 1 bar"]}, "opposite_growth": {"chemical_potentials_from_elements_at_0_K_eV": {"O": -2.72}, "in_equilibrium_with": ["solid Ta₁₂O₂₉ (structure by analogy)"], "adds_to_formation_energy_eV": 1.62}, "unpaired_electrons": {"+3": 1, "+2": 2, "-2": 0}, "capture_of_a_carrier": {"charge_before": 2, "captures": "electron", "zero_phonon_line_eV": 3.08, "relaxation_energy_eV": 1.36, "mean_phonon_energy_meV": null, "huang_rhys_factor": null, "classical_barrier_to_nonradiative_capture_eV": null, "emission_peak_if_radiative_eV": 1.73, "emission_width_at_300_K_eV": 0.88}}, "ground_state": {"method": "r²SCAN", "program": "our DFT code", "energy_above_hull_meV_per_atom": 56, "magnetic_order": "none"}, "notes_on_the_results": {"notes": ["Aligned by the mean electrostatic potential, HSE06's valence-band top lies 0.70 eV below r²SCAN's, and its conduction-band bottom 0.36 eV above r²SCAN's, whose gap is 3.57 eV with the supercell's settings. These values leave out spin–orbit coupling, which narrows the ground state's gap by 0.04 eV. Unless it is said below, a deep level stays put while those edges move, so its depth changes by that edge's shift.", "The formation energies and levels are from single points in our DFT code with r²SCAN, at the same k-point, on the structures that VASP relaxed: the perfect cell's and the defect's at charges of +4, +3, +2, +1, 0, −1 and −2, and also as the trapped hole distorts it. The elements' energies are our DFT code's too, as the chemical potentials are. The structures, the spins, the orbitals that decide which states count and the relaxation that follows a capture are VASP's. So are r²SCAN's own gap and band edges above, and the energy by which the perfect crystal traps a carrier, which therefore compares only roughly with the energies here.", "The level (+2/−2) takes more than one electron at once (negative U), and there the charge +1 lies 0.11 eV higher, 0 lies 0.53 eV higher and −1 lies 0.43 eV higher with its hole self-trapped (and its self-interaction taken out).", "At a charge of −2, it has 3 Ta at 1.95 to 2.06 Å and 3 O at 2.23 to 2.27 Å, and 2 O atoms have moved 0.8 Å away from it. At a charge of +2, with two unpaired electrons and 91% of the atoms' spin on two O, it has 1 O at 1.22 Å, and one O atom has moved 1.1 Å towards it. At a charge of +3, with one unpaired electron and 85% of the atoms' spin on three O, it has 2 O at 1.36 to 1.39 Å.", "At a charge of 0 it or the atoms near it can rearrange, but the best such structure that was found misses being stable by 0.53 eV where it comes nearest: it has 1 O at 1.49 Å.", "From its element at 0 K, whatever else that would form, it costs 1.10 eV less.", "At a charge of +2 the defect can capture an electron from the conduction-band bottom, which frees 3.08 eV. The atoms then rearrange, by 24.9 amu^½ Å in mass-weighted distance, and give 1.36 eV to phonons, so the emission peaks at 1.73 eV. Of that relaxation, 0.27 eV is the correction for the cell's size, mostly for the ions' polarisation beyond it. The motion and its forces are only those within the cell. An atom moves by 1.5 Å or more, so that distance is too long if a like site lies nearer. By the forces that set off that motion, the phonons' mean energy is 98 meV, and so the Huang–Rhys factor is 14. That makes the band 0.86 eV wide at half its height in the cold, and 0.88 eV at 300 K. The two states' parabolas cross 0.55 eV up, which is the classical barrier to capture without light. Any error in HSE06's gap passes into these energies. This capture is at the level (+2/+1), 1.55 eV above the valence-band top and 3.08 eV below the conduction-band bottom. That isn't among the levels above, since the state at a charge of +1 misses being stable by 0.11 eV where it comes nearest. In that state, with one unpaired electron and 92% of the atoms' spin on two O, it has 1 O at 1.35 Å. One pair of parabolas doesn't describe so long a move, so the phonons' energy, the Huang–Rhys factor and the barrier can't be trusted. The electron is taken from its band's edge, though by this method it first traps itself in this crystal, by perhaps 0.27 eV, which would lower the zero-phonon line by as much. In our tests in GaN, this method's emission peaks were 0.15 to 0.9 eV too low.", "These further numbers aren't settled. A state at a charge of +4 isn't counted, since this method can't put a further, loosely held hole on the same footing as the trapped first one. If it is counted, then by r²SCAN's own states, at +4, +3, +2, +1, 0, −1 and −2, without the trapped one, (+4/+3) lies 0.50 eV above the valence-band top.", "With the Fermi level at the valence-band top, the formation energy is 3.99 eV at a charge of −1. By these runs that charge is never stable.", "O₂ is taken as no richer than at 1000 K and 1 bar, and all else is at 0 K. With the Fermi level less than 0.48 eV above the valence-band top, or less than 2.14 eV below the conduction-band bottom, its energy is below zero, so it would form until it had pushed the Fermi level back.", "The level (+3/+2) lies inside r²SCAN's own valence band, and would leave the gap if it moved with that edge to HSE06's. By this method, the last hole at a charge of +3 is bound hardly more deeply, if at all, than one that traps itself in the perfect crystal, which gains 0.72 eV with its self-interaction avoided. So it may belong or pass to the host, and that charge may not be stable. Each charge's spin was chosen at a k-point that splits degenerate levels, and in PBEsol unless another came close there, so a higher one may be the true one. Only its likeliest places were calculated, so a lower one may have been missed. Only the nearest neighbours are listed, so longer bonds may be left out. In such a compound of Ta, HSE06's gap may be too wide as well as too narrow, and the levels' depths err with it. The edges' error also passes into the formation energies of charged states, and of those with a shallow or localised carrier.", "The remaining notes are on the crystal's structure and ground state.", "The crystal lies 56 meV per atom above another structure of this formula, one built by analogy with a form of Nb₂O₅, in space group C2/c.", "Another structure of this formula, one from the Materials Project in space group C2/m, lies 42 meV per atom below the crystal."]}, "run_times": {"this_property": ["Our DFT code, r²SCAN single point (21 atoms, 48 k-points): 16 s on 4 vCPUs (AMD EPYC).", "Our DFT code, HSE06 single point with band energies (21 atoms, 3×3×3 k-mesh, bands at 6 k-points): 1.9 min on 16 vCPUs (AMD EPYC).", "Our DFT code, r²SCAN single point with band energies (21 atoms, 75 k-points, bands at 4 k-points): 26 s on 4 vCPUs (AMD EPYC).", "Our DFT code, r²SCAN DFPT Γ-point phonons, permittivity and Born charges with their ground state (21 atoms, 48 k-points, further k-points of its own for the field's response): 69 s on 16 vCPUs (AMD EPYC).", "pydefect, finite-size charge corrections, 42 runs: 2 to 5 s each on 4 vCPUs, summing to 2.0 min.", "Our DFT code, r²SCAN single point, 9 runs (1 k-point): from 26 s (85 atoms, charged cell) to 62 s (85 atoms, spin-polarised, charged cell) on 4 vCPUs (Intel Xeon), summing to 6.6 min.", "Our DFT code, r²SCAN single point with band energies (21 atoms, 75 k-points, bands at 14 k-points): 82 s on 4 vCPUs (Intel Xeon).", "Its runs, timed or not, include those on the perfect crystal, and any on an element, but not those behind its hull of competing phases."]}}